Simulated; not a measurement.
{"material": "amorphous SiO₂/largely crystalline HfO₂ with an oxide layer of 50% Cs and 50% Nb", "family": "dipole layers between amorphous silica and largely crystalline hafnia", "design": {"dopant": "Cs", "codopant": "Nb", "share": 50}, "added_cations_1e14_per_cm2": {"Cs": 3.63, "Nb": 3.63}, "method": "Learned potentials made this structure. NEP89 quenched the two films, and PET-MAD relaxed them, and then, with every mass set to 25 u, melted the middle of the stack at 5000 K, held it at 3200 K for 4.5 ps, cooled it to 1400 K in 9 ps and then to 100 K, and relaxed it. r²SCAN at 500 eV (PAW, Γ point, dipole correction) then relaxed it for up to 12 steps, towards 0.12 eV/Å. Atoms tagged 0 stayed where the potentials put them, and those tagged 2 moved as one body. The undoped stacks' and crystalline oxides' values were calculated beforehand in the DFT code, with the same PAW files. A threshold shift is the vacuum step of a blank, which is the same stack with a layer of HfO₂, less this stack's.", "check_against_measurements": "This method missed its check: for six elements, differences between mean shifts were 0.32 V off, where 0.25 was allowed and predicting no change gives 0.44. That supports a large change's direction, and not its size. The other quantities are unchecked. No measured shift was compared for Cs. No measured shift was compared for Nb.", "limits": "There is no silicon channel, gate metal or fixed charge, and the layer was put at the interface by hand. The potentials have no explicit long-range electrostatics. PET-MAD's energies favour large dipoles more than r²SCAN's do, so it probably exaggerates differences between layers. The slab's free faces can set its gap. The melt's height is fixed by an assumed volume for each oxide, which the added thickness mostly repeats.", "note": "This is one small glass. Its step scatters from glass to glass by 0.6 to 1.2 V, depending on the layer, so only the mean of many is a prediction. A state's shares are as the DFT code divides it among the atoms, and another division would give other shares.", "zero_of_the_shifts": "The blank only adds HfO₂ to HfO₂, which should shift nothing, yet its vacuum step lies 0.26 ± 0.05 V from that of the stack with no layer, for an unknown cause. So the zero of these shifts is unsure by about that much, and those from the blank were mostly more negative than the measured ones.", "threshold_shift_of_all_cells_V": {"mean": -1.12, "standard_error": 0.103, "cells": 126, "mean_from_the_stack_with_no_layer": -0.86}, "r2SCAN": {"vacuum_step_hafnia_less_silica_eV": -1.147, "slab_gap_eV": 3.111, "highest_filled_state_shares": {"O": 0.92, "Si": 0.05, "Hf": 0.0, "Nb": 0.0, "Cs": 0.03}, "lowest_empty_state_shares": {"O": 0.32, "Si": 0.02, "Hf": 0.01, "Nb": 0.65, "Cs": 0.0}, "threshold_shift_V": 0.231, "largest_force_left_eV_per_angstrom": 0.301, "dopants": {"Cs": {"effective_coordination_number": 6.7, "oxygen_bond_angstrom": 3.165, "share_of_its_oxygens_on_Si": 0.62, "share_of_its_oxygens_on_Hf": 0.25}, "Nb": {"effective_coordination_number": 4.02, "oxygen_bond_angstrom": 1.878, "share_of_its_oxygens_on_Si": 0.24, "share_of_its_oxygens_on_Hf": 0.53}}, "Si_O_Si_bridges": 46, "oxygens_on_one_Si": 5, "O_O_bonds": 0}, "structure_from_the_learned_potentials": {"cell_angstrom": [10.5, 10.5, 31.0], "elements": "O O O O O O O O O O Si O O Si O Si O Si Si Si O O Si O Si Si O O O O O O O O O Si Si Si Si O O O O Si Si Si Si O O O O O O Si O Si Si Si O Si Si O O O Si O O O O O O O O O Hf O O Hf O O O O Hf Hf O Hf Hf O O O O O O O Hf Hf Hf O O O Hf O O O O Hf O O O O O Hf Hf O O O O Hf O O O Hf Hf O O Hf Hf O O O Hf O Hf O O Hf Hf O Hf O Hf O O O Nb Cs O O Nb O O O O Cs O O Nb Cs O O Nb Cs O O", "tags": "11111101011001100110110011000111111010000000110010101101010001010100000021221212222211112112111112211221111222121222221121212211222221111121221111111111111111111111", "positions_angstrom": [[1.887, 5.715, 12.594], [4.232, 6.967, 13.186], [9.66, 10.027, 11.194], [1.448, 0.492, 10.234], [10.303, 5.254, 11.201], [9.554, 6.2, 13.401], [4.453, 9.65, 7.165], [9.745, 2.335, 14.511], [8.537, 1.467, 6.717], [8.372, 6.932, 11.181], [3.511, 5.714, 12.423], [7.376, 3.233, 5.404], [0.946, 4.693, 7.406], [2.738, 3.937, 15.582], [5.774, 0.219, 11.049], [6.876, 3.673, 9.327], [5.668, 2.308, 6.929], [5.855, 0.43, 12.689], [1.617, 2.065, 10.699], [7.638, 4.477, 6.445], [7.668, 4.571, 10.438], [6.976, 2.124, 9.789], [7.037, 1.801, 6.189], [3.736, 7.984, 9.224], [3.641, 2.752, 12.851], [0.005, 10.318, 9.867], [4.227, 7.091, 6.818], [0.634, 2.072, 6.997], [2.06, 8.692, 7.299], [8.812, 8.671, 13.238], [4.217, 4.284, 12.831], [3.893, 5.907, 10.828], [7.171, 0.9, 13.366], [0.643, 2.217, 12.006], [0.523, 7.874, 12.116], [10.15, 5.696, 7.429], [8.344, 7.189, 12.796], [1.544, 3.213, 7.735], [5.978, 0.838, 9.576], [6.539, 0.26, 5.812], [0.088, 8.867, 9.131], [5.784, 6.479, 8.794], [7.687, 3.846, 7.943], [4.573, 2.698, 8.055], [5.502, 7.872, 12.707], [4.766, 6.994, 9.98], [0.469, 8.68, 7.549], [9.09, 5.178, 6.304], [5.627, 7.796, 11.095], [5.279, 3.87, 8.969], [5.382, 9.391, 13.228], [10.352, 9.984, 6.773], [3.04, 2.452, 11.382], [10.15, 9.232, 12.497], [9.738, 0.863, 8.904], [0.393, 6.25, 12.338], [5.798, 6.813, 7.187], [8.934, 5.612, 10.391], [4.536, 1.378, 9.01], [9.944, 0.983, 7.303], [3.575, 8.362, 7.635], [6.823, 7.053, 13.334], [6.461, 5.6, 6.358], [2.523, 2.861, 14.121], [6.073, 9.755, 7.028], [4.677, 1.563, 13.146], [9.519, 5.755, 8.922], [6.605, 8.215, 6.876], [3.15, 3.108, 7.394], [6.627, 10.364, 8.444], [1.504, 2.949, 9.322], [10.481, 7.232, 7.032], [4.653, 1.338, 23.779], [10.239, 5.453, 18.215], [1.15, 8.059, 25.169], [1.148, 9.313, 23.586], [8.053, 10.434, 19.852], [6.399, 5.475, 24.068], [2.811, 2.647, 21.604], [1.153, 6.588, 23.781], [6.399, 4.1, 25.539], [8.146, 9.315, 23.586], [9.9, 5.476, 24.068], [4.652, 2.808, 25.17], [4.668, 7.564, 19.837], [1.079, 3.711, 21.568], [9.796, 1.155, 20.054], [9.853, 5.181, 21.942], [8.15, 6.591, 23.778], [9.889, 7.925, 21.655], [0.924, 2.774, 19.546], [1.153, 4.062, 23.589], [8.151, 7.624, 19.805], [6.421, 10.459, 21.876], [2.919, 6.455, 20.252], [1.155, 9.049, 21.406], [3.02, 1.137, 20.192], [2.902, 1.66, 25.596], [2.9, 4.101, 25.547], [9.935, 2.593, 21.663], [8.168, 3.762, 21.464], [9.895, 1.662, 25.596], [2.902, 6.912, 25.596], [6.356, 5.212, 21.934], [10.133, 0.802, 18.023], [6.444, 6.415, 20.246], [2.836, 1.283, 18.168], [6.4, 9.352, 25.544], [8.15, 1.343, 23.77], [4.65, 6.59, 23.777], [2.953, 10.43, 21.913], [9.898, 0.225, 24.069], [4.627, 3.811, 21.514], [6.399, 6.909, 25.595], [9.9, 6.911, 25.594], [4.656, 9.314, 23.584], [4.647, 4.063, 23.588], [2.9, 0.226, 24.068], [6.419, 7.898, 21.66], [8.193, 2.419, 19.895], [1.149, 1.338, 23.786], [4.69, 9.053, 21.43], [4.652, 8.059, 25.168], [9.855, 10.432, 21.801], [2.9, 9.352, 25.537], [8.15, 2.809, 25.165], [6.433, 1.299, 20.103], [6.372, 2.663, 21.626], [8.15, 4.067, 23.583], [6.405, 1.658, 25.593], [8.149, 8.06, 25.17], [9.898, 4.103, 25.54], [6.402, 0.223, 24.068], [3.026, 5.235, 21.922], [8.123, 5.158, 20.052], [9.847, 6.433, 20.239], [8.138, 9.074, 21.387], [2.924, 7.949, 21.668], [1.15, 2.811, 25.173], [4.707, 10.468, 19.946], [2.901, 5.473, 24.073], [9.895, 9.353, 25.541], [2.754, 5.252, 18.331], [4.774, 5.025, 19.913], [5.055, 3.68, 18.079], [0.174, 7.256, 16.045], [1.172, 7.607, 19.877], [6.086, 5.092, 17.762], [1.386, 0.404, 17.401], [4.56, 2.555, 19.842], [1.446, 3.556, 16.552], [1.758, 9.18, 17.286], [0.435, 10.22, 13.468], [4.267, 7.461, 16.56], [1.157, 5.178, 20.241], [6.219, 2.238, 18.072], [1.148, 4.294, 18.322], [7.168, 3.709, 14.006], [2.724, 5.425, 15.13], [1.41, 0.922, 15.559], [0.692, 1.605, 13.926], [7.806, 0.429, 16.144], [1.226, 0.055, 19.988], [4.09, 3.442, 16.387]]}, "structure_after_r2SCAN": {"cell_angstrom": [10.5, 10.5, 31.0], "elements": "O O O O O O O O O O Si O O Si O Si O Si Si Si O O Si O Si Si O O O O O O O O O Si Si Si Si O O O O Si Si Si Si O O O O O O Si O Si Si Si O Si Si O O O Si O O O O O O O O O Hf O O Hf O O O O Hf Hf O Hf Hf O O O O O O O Hf Hf Hf O O O Hf O O O O Hf O O O O O Hf Hf O O O O Hf O O O Hf Hf O O Hf Hf O O O Hf O Hf O O Hf Hf O Hf O Hf O O O Nb Cs O O Nb O O O O Cs O O Nb Cs O O Nb Cs O O", "tags": "11111101011001100110110011000111111010000000110010101101010001010100000021221212222211112112111112211221111222121222221121212211222221111121221111111111111111111111", "positions_angstrom": [[1.921, 5.683, 12.62], [4.324, 7.074, 13.178], [9.724, 10.042, 11.209], [1.493, 0.448, 10.138], [10.323, 5.175, 11.18], [9.637, 6.162, 13.375], [4.453, 9.65, 7.165], [10.038, 2.207, 14.545], [8.537, 1.467, 6.717], [8.445, 6.92, 11.178], [3.612, 5.643, 12.667], [7.376, 3.233, 5.404], [0.946, 4.693, 7.406], [3.186, 3.804, 15.143], [5.859, 0.134, 11.0], [6.876, 3.673, 9.327], [5.668, 2.308, 6.929], [6.091, 0.374, 12.608], [1.722, 1.996, 10.623], [7.638, 4.477, 6.445], [7.675, 4.565, 10.437], [6.967, 2.127, 9.796], [7.037, 1.801, 6.189], [3.736, 7.984, 9.224], [3.922, 2.669, 12.575], [0.019, 10.315, 9.85], [4.227, 7.091, 6.818], [0.634, 2.072, 6.997], [2.06, 8.692, 7.299], [8.914, 8.633, 13.242], [4.474, 4.18, 12.494], [3.894, 5.987, 10.961], [7.459, 0.827, 13.187], [0.811, 2.168, 11.965], [0.569, 7.827, 12.037], [10.15, 5.696, 7.429], [8.432, 7.154, 12.793], [1.544, 3.213, 7.735], [5.978, 0.838, 9.576], [6.539, 0.26, 5.812], [0.088, 8.867, 9.131], [5.784, 6.479, 8.794], [7.687, 3.846, 7.943], [4.573, 2.698, 8.055], [5.617, 7.876, 12.649], [4.752, 6.979, 10.016], [0.469, 8.68, 7.549], [9.09, 5.178, 6.304], [5.718, 7.811, 11.043], [5.279, 3.87, 8.969], [5.606, 9.386, 13.221], [10.352, 9.984, 6.773], [3.212, 2.236, 11.208], [10.234, 9.19, 12.464], [9.738, 0.863, 8.904], [0.453, 6.196, 12.274], [5.798, 6.813, 7.187], [8.954, 5.584, 10.389], [4.536, 1.378, 9.01], [9.944, 0.983, 7.303], [3.575, 8.362, 7.635], [6.909, 7.024, 13.316], [6.461, 5.6, 6.358], [2.801, 2.762, 13.833], [6.073, 9.755, 7.028], [4.968, 1.546, 13.012], [9.519, 5.755, 8.922], [6.605, 8.215, 6.876], [3.15, 3.108, 7.394], [6.627, 10.364, 8.444], [1.504, 2.949, 9.322], [10.481, 7.232, 7.032], [5.186, 1.18, 23.342], [10.721, 5.536, 17.801], [1.684, 7.901, 24.732], [1.681, 9.155, 23.149], [8.576, 10.284, 19.441], [6.933, 5.317, 23.632], [3.294, 2.539, 21.094], [1.686, 6.43, 23.344], [6.932, 3.942, 25.102], [8.68, 9.157, 23.149], [10.433, 5.318, 23.632], [5.186, 2.65, 24.734], [5.199, 7.375, 19.452], [1.555, 3.572, 21.117], [10.287, 1.014, 19.601], [10.374, 5.028, 21.506], [8.683, 6.433, 23.342], [10.41, 7.792, 21.249], [1.207, 2.779, 19.01], [1.687, 3.904, 23.152], [8.639, 7.506, 19.415], [6.946, 10.312, 21.455], [3.387, 6.364, 19.812], [1.667, 8.946, 20.978], [3.624, 0.979, 19.795], [3.435, 1.502, 25.16], [3.433, 3.943, 25.11], [10.448, 2.433, 21.253], [8.696, 3.611, 21.037], [10.429, 1.503, 25.159], [3.435, 6.754, 25.16], [6.863, 5.063, 21.511], [10.611, 0.519, 17.634], [6.978, 6.286, 19.879], [3.33, 1.332, 17.83], [6.933, 9.194, 25.107], [8.684, 1.185, 23.333], [5.184, 6.432, 23.34], [3.489, 10.287, 21.495], [10.431, 0.067, 23.633], [5.178, 3.685, 21.059], [6.932, 6.751, 25.159], [10.433, 6.753, 25.158], [5.19, 9.156, 23.147], [5.181, 3.905, 23.151], [3.433, 0.068, 23.632], [6.943, 7.754, 21.289], [8.694, 2.284, 19.462], [1.683, 1.18, 23.349], [5.214, 8.881, 21.023], [5.185, 7.901, 24.732], [10.396, 10.288, 21.357], [3.434, 9.194, 25.101], [8.684, 2.651, 24.728], [6.967, 1.148, 19.715], [6.921, 2.52, 21.242], [8.684, 3.909, 23.146], [6.938, 1.5, 25.156], [8.683, 7.902, 24.733], [10.432, 3.945, 25.103], [6.936, 0.065, 23.631], [3.618, 5.114, 21.438], [8.64, 5.027, 19.63], [10.343, 6.328, 19.829], [8.658, 8.941, 20.982], [3.426, 7.828, 21.244], [1.684, 2.653, 24.736], [5.259, 10.267, 19.517], [3.434, 5.315, 23.636], [10.428, 9.194, 25.104], [3.216, 5.26, 17.909], [5.468, 4.79, 19.352], [5.594, 3.471, 17.617], [1.099, 7.203, 15.512], [1.674, 7.527, 19.462], [6.645, 4.745, 17.019], [1.936, 0.272, 17.146], [5.161, 2.35, 19.485], [1.835, 3.76, 16.052], [2.494, 9.099, 16.988], [0.577, 10.131, 13.446], [4.973, 7.38, 16.247], [1.664, 5.088, 19.829], [6.7, 1.993, 17.619], [1.571, 4.317, 17.885], [7.445, 3.602, 13.919], [3.434, 5.231, 14.47], [1.902, 0.868, 15.347], [0.934, 1.517, 13.82], [8.218, 0.066, 15.847], [1.781, -0.017, 19.55], [4.451, 3.284, 16.011]]}, "run_times": ["melt and quench of 2 cells with the learned potential PET-MAD, 64 runs (164 atoms): 2,175 to 7,073 s each on 4 vCPUs (AMD EPYC, Intel Xeon).", "r²SCAN relaxation, 127 runs (164 atoms): 113 to 1,420 s each on 16 vCPUs (AMD EPYC, Intel Xeon).", "HSE06 single point, 4 runs (164 atoms): 481 to 994 s each on 16 vCPUs (AMD EPYC, Intel Xeon)."]}